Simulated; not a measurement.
{"subject": "A step of wet etching: the Si–O bond of Si(OH)₃–OSiH₃, attacked in water by HF₂⁻, with 3 further water molecules", "context": "The cluster is a free molecule that stands for one site of SiO₂, with no lattice to hold it. The etchant is met in buffered and dilute HF. Clusters and etchants are crossed systematically, so this needn't be a workable etch, and one step's rate isn't a film's etch rate.", "cluster_smiles": "O[Si:1](O)(O)[O:2][SiH3]", "etchant_smiles": "[F-:3].F", "numbered_atoms": "1 is the centre, 2 leaves it, and 3 or an atom like it attacks. Protons on N, O, S and halogens are free to move, so the names are of the starting forms.", "total_charge": -1, "method": {"search": "A learned potential (OrbMol-v2), with a correction for the solvent that we fitted to DFT, searched at random for the complexes, intermediates and saddles, with protons passing directly or by way of the other molecules. It kept only paths on which the named etchant breaks the named bond, though a water may bind the centre too, and which leave the cluster's other bonds whole. So an attack by another of the molecules, on another bond or on a capping group may be faster. Most of that search ran on a quicker network that we taught to copy the potential, which then refined the lowest. All structures are closed shells, so no path by way of radicals, or of the solid's own electrons and holes, was searched.", "structures_and_vibrations": "B3LYP-D4 in PySCF, in a C-PCM continuum of water with SMD's radii (but at least 2 Å for metals), then converged the lowest candidates, followed each saddle downhill to both its ends by relaxations in short steps, and gave the vibrations, by differences of its forces. Its basis is def2-SVP on H to F, and def2-TZVP on heavier atoms without the main groups' f functions, with diffuse functions on N, chalcogens and halogens. Every structure, vibration and energy here is from DFT or beyond. ", "energies": "Final energies are single points by PySCF, in the def2-TZVPD basis with density fitting, in SMD's continuum of water at 25 °C, with SMD18's radii for Br and I and at least 2 Å for each metal. Elements past Kr have def2's scalar-relativistic core potentials, and there is no other relativity, no spin–orbit coupling and no counterpoise correction. The second continuum is C-PCM, with 1.2 times the van der Waals radii (1.32 Å for H, and at least 2.4 Å for metals) and no surface tensions. The values in a vacuum are on the same structures. There most ions with two or more negative charges don't bind their last electrons, which only the basis holds in. CCSD(T) is a composite estimate of its basis limit in a vacuum, with ωB97M-V's solvation energy added: Hartree–Fock in quadruple zeta, MP2's correlation extrapolated from triple and quadruple zeta (both by PySCF), and Psi4's DLPNO-CCSD(T) less its local MP2 in triple zeta, with its normal cut-offs, but for a tight one on pairs and looser ones on triples. The bases are jun-cc-pV(n+d)Z for H, B to F and Al to Cl, cc-pwCVnZ for the d block, and aug-cc-pwCVnZ less its highest diffuse shell for the heavier p block, with core potentials from Cu on. The d block's outer cores and the heavier p block's d shells are correlated, and other cores are frozen. On 14 small reactions of ours, the local approximation was 0.014 eV (0.6% of their mean size) from canonical CCSD(T) on average, and at most 0.04 eV (3%), and bound every complex a little too weakly.", "charges_and_bond_orders": "Charges, Wiberg's bond orders (both in intrinsic atomic orbitals) and frontier levels are ωB97M-V's in SMD. Atoms are numbered by their lines in that point's own structure, and angles are in degrees.", "free_energies": "A free energy adds to each method's energy the zero-point and thermal terms of a rigid rotor and harmonic oscillator, with Grimme's free-rotor entropy for soft modes, at 1 mol/L. Each state is the lowest arrangement that was found for it, with no symmetry number or entropy of conformers, so values are for one bond. Changes of conformer and of hydrogen bonds, the moves of protons away from an intermediate's centre or within the reactants' and products' complexes, and a metal's uptake of water are all taken to be fast.", "barriers_and_rates": "The barrier is the largest rise in free energy along the path, from the separate reactants, their complex, or any intermediate that is reached before that rise's top. B3LYP-D4, with estimated thermal terms, judges which minima off the path are so reached. But where such a minimum seemed deep enough to raise the barrier, and its way in lay within about 30 kJ/mol of that top, ωB97M-V at 25 °C settles it for all methods. Every method's barrier is along the path that is lowest by ωB97M-V, which needn't be its own lowest. Rates are Eyring's, with no tunnelling or recrossing. The continuum is that of pure water at 25 °C at every temperature, which is a rough stand-in for a hot or concentrated bath, and its own entropy is counted in the energy. Bringing molecules together costs a gas's entropy here, so a barrier from the separate reactants probably grows too fast with temperature, by roughly 15 kJ/mol in 100 K, and these rates give no reliable activation energy."}, "known_errors": "These calculations missed their check against measurements, in every method. On 31 measured rates of molecules in water, ωB97M-V's barriers are 13 kJ/mol (17%) off on average, which is over a hundredfold in rate. It orders 49 of 53 clearly different pairs of molecules' rates rightly, but its differences are about as far off as the measured ones are large. Against 19 etch rates of Si, Ge and their compounds, each taken as one site's barrier, it's 27 kJ/mol (30%) off, and orders only 16 of 21 clear pairs rightly, so it doesn't predict selectivities. Its 22 activation energies are 30 kJ/mol (51%) too low on average. No molecule tested an oxidation, fluoride's attack on Si, or any bond of Si or Ge but Si–O, and nothing tested HfO₂, ZrO₂, a low-k film or any III–V compound but AlN. For Si–O bonds, ωB97M-V's barriers are 13 kJ/mol (19%) too high on average for four methylsiloxanes with H₃O⁺ and OH⁻, but 30 (30%) too low against six etch rates of silica. In our own tests, three new searches in place of the one, with an earlier and less thorough way of following them up, moved 102 barriers by 4 kJ/mol (6%) on average, 13 of them by over 10, and by at most 26. Converging and vibrating the structures again in a triple-zeta basis on every atom moved 21 smaller cases' barriers by 1.2 kJ/mol (1.4%) on average, and by at most 4. The forces leave out the grid's response. Adding it, on a finer grid, moved 34 structures' free energies by 0.3 kJ/mol on average (0.4% of a typical barrier), and by at most 3.", "separate_reactants": {"about": "The zero of every level is the cluster alone at 1 mol/L, and the etchant together with its waters at 1 mol/L, each in the continuum. The etchant's waters are arranged as in a further search, for forms with fewer hydrogen bonds, whose softer vibrations lower the free energy. ", "cluster": {"centre": "Si2", "centre's_charge": 1.97, "centre's_neighbours": [{"atoms": "Si2–O5", "group": "O(Si), which leaves", "length_ang": 1.618, "bond_order": 0.72, "charge": -1.03, "hydrogen_bonds_accepted": 0}, {"atoms": "Si2–O1", "group": "OH", "length_ang": 1.633, "bond_order": 0.75, "charge": -0.91, "hydrogen_bonds_accepted": 0, "angle_from_the_leaving_atom": 112}, {"atoms": "Si2–O3", "group": "OH", "length_ang": 1.638, "bond_order": 0.75, "charge": -0.92, "hydrogen_bonds_accepted": 0, "angle_from_the_leaving_atom": 105}, {"atoms": "Si2–O4", "group": "OH", "length_ang": 1.633, "bond_order": 0.75, "charge": -0.91, "hydrogen_bonds_accepted": 0, "angle_from_the_leaving_atom": 112}], "highest_filled_eV": -11.136, "lowest_empty_eV": 0.59}, "etchant_with_its_waters": {"molecules": "HF₂⁻ + 3 H₂O", "highest_filled_eV": -11.33, "imaginary_modes_counted_as_real_per_cm": ["52i"]}}, "mechanism": "associative: the centre takes a new group, and the bond breaks afterwards", "lowest_path_found": [{"point": "the reactants' complex", "molecules": "Si₂H₆O₄ + 2 F⁻ + H₃O⁺ + 2 H₂O", "free_energy_at_25_C_kJ_per_mol": {"PBE0-D3(BJ)": 17.2, "r²SCAN-D4": 7.9, "CCSD(T)": 38.8}, "centre": "Si2", "centre's_charge": 1.93, "centre's_neighbours": [{"atoms": "Si2–O5", "group": "O(Si), which leaves", "length_ang": 1.628, "bond_order": 0.71, "charge": -1.02, "hydrogen_bonds_accepted": 0}, {"atoms": "Si2–O1", "group": "OH", "length_ang": 1.646, "bond_order": 0.72, "charge": -0.92, "hydrogen_bonds_accepted": 1, "angle_from_the_leaving_atom": 110}, {"atoms": "Si2–O3", "group": "OH", "length_ang": 1.631, "bond_order": 0.77, "charge": -0.95, "hydrogen_bonds_accepted": 0, "angle_from_the_leaving_atom": 108}, {"atoms": "Si2–O4", "group": "OH", "length_ang": 1.628, "bond_order": 0.78, "charge": -0.95, "hydrogen_bonds_accepted": 0, "angle_from_the_leaving_atom": 105}]}, {"point": "saddle 1", "what": "Between the two ends of its descents, Si2–F7 forms and H18 moves from O11 to F8.", "unstable_mode_per_cm": "171i", "that_mode_mostly_changes": ["Si2–F7"], "free_energy_at_25_C_kJ_per_mol": {"PBE0-D3(BJ)": 54.3, "r²SCAN-D4": 41.0, "CCSD(T)": 66.5}, "centre": "Si2", "centre's_charge": 1.9, "centre's_neighbours": [{"atoms": "Si2–O5", "group": "O(Si), which leaves", "length_ang": 1.674, "bond_order": 0.63, "charge": -1.04, "hydrogen_bonds_accepted": 0}, {"atoms": "Si2–O1", "group": "OH", "length_ang": 1.656, "bond_order": 0.73, "charge": -0.92, "hydrogen_bonds_accepted": 0, "angle_from_the_leaving_atom": 97}, {"atoms": "Si2–O3", "group": "OH", "length_ang": 1.655, "bond_order": 0.73, "charge": -0.92, "hydrogen_bonds_accepted": 0, "angle_from_the_leaving_atom": 98}, {"atoms": "Si2–O4", "group": "OH", "length_ang": 1.654, "bond_order": 0.71, "charge": -0.91, "hydrogen_bonds_accepted": 1, "angle_from_the_leaving_atom": 99}, {"atoms": "Si2–F7", "group": "F", "length_ang": 2.186, "bond_order": 0.23, "charge": -0.69, "hydrogen_bonds_accepted": 1, "angle_from_the_leaving_atom": 176}], "other_changing_bonds": [{"atoms": "F8–H18", "length_ang": 1.142, "bond_order": 0.41}, {"atoms": "O11–H18", "length_ang": 1.208, "bond_order": 0.42}]}, {"point": "intermediate 1", "what": "an adduct", "molecules": "Si₂H₆O₄F⁻ + HF + 3 H₂O", "free_energy_at_25_C_kJ_per_mol": {"PBE0-D3(BJ)": 41.7, "r²SCAN-D4": 31.2, "CCSD(T)": 45.0}, "centre": "Si2", "centre's_charge": 1.9, "centre's_neighbours": [{"atoms": "Si2–O5", "group": "O(Si), which leaves", "length_ang": 1.715, "bond_order": 0.57, "charge": -1.05, "hydrogen_bonds_accepted": 0}, {"atoms": "Si2–O1", "group": "OH", "length_ang": 1.704, "bond_order": 0.63, "charge": -0.86, "hydrogen_bonds_accepted": 2, "angle_from_the_leaving_atom": 90}, {"atoms": "Si2–O3", "group": "OH", "length_ang": 1.68, "bond_order": 0.7, "charge": -0.91, "hydrogen_bonds_accepted": 0, "angle_from_the_leaving_atom": 92}, {"atoms": "Si2–O4", "group": "OH", "length_ang": 1.693, "bond_order": 0.66, "charge": -0.88, "hydrogen_bonds_accepted": 1, "angle_from_the_leaving_atom": 91}, {"atoms": "Si2–F7", "group": "F", "length_ang": 1.761, "bond_order": 0.47, "charge": -0.67, "hydrogen_bonds_accepted": 0, "angle_from_the_leaving_atom": 178}]}, {"point": "saddle 2", "what": "Between the two ends of its descents, Si2–O5 breaks and H18 moves from F7 to O5.", "unstable_mode_per_cm": "152i", "that_mode_mostly_changes": ["Si2–O5"], "free_energy_at_25_C_kJ_per_mol": {"PBE0-D3(BJ)": 52.6, "r²SCAN-D4": 41.3, "CCSD(T)": 56.2}, "centre": "Si2", "centre's_charge": 1.95, "centre's_neighbours": [{"atoms": "Si2–O5", "group": "OH(Si), which leaves", "length_ang": 2.255, "bond_order": 0.21, "charge": -0.89, "hydrogen_bonds_accepted": 0}, {"atoms": "Si2–O1", "group": "OH", "length_ang": 1.635, "bond_order": 0.75, "charge": -0.9, "hydrogen_bonds_accepted": 1, "angle_from_the_leaving_atom": 87}, {"atoms": "Si2–O3", "group": "OH", "length_ang": 1.648, "bond_order": 0.72, "charge": -0.9, "hydrogen_bonds_accepted": 0, "angle_from_the_leaving_atom": 79}, {"atoms": "Si2–O4", "group": "OH", "length_ang": 1.645, "bond_order": 0.74, "charge": -0.91, "hydrogen_bonds_accepted": 0, "angle_from_the_leaving_atom": 83}, {"atoms": "Si2–F8", "group": "F", "length_ang": 1.649, "bond_order": 0.56, "charge": -0.62, "hydrogen_bonds_accepted": 0, "angle_from_the_leaving_atom": 177}], "other_changing_bonds": [{"atoms": "O5–H18", "length_ang": 1.038, "bond_order": 0.63}, {"atoms": "F7–H18", "length_ang": 1.417, "bond_order": 0.2}]}, {"point": "the products' complex", "molecules": "SiH₃O₃F + SiH₄O + F⁻ + 3 H₂O", "free_energy_at_25_C_kJ_per_mol": {"PBE0-D3(BJ)": 8.8, "r²SCAN-D4": 1.8, "CCSD(T)": 21.1}, "centre": "Si2", "centre's_charge": 1.99, "centre's_neighbours": [{"atoms": "Si2–O5", "group": "OH(Si), which leaves", "length_ang": 3.546, "bond_order": 0, "charge": -0.92, "hydrogen_bonds_accepted": 1}, {"atoms": "Si2–O1", "group": "OH", "length_ang": 1.626, "bond_order": 0.77, "charge": -0.95, "hydrogen_bonds_accepted": 0}, {"atoms": "Si2–O3", "group": "OH", "length_ang": 1.62, "bond_order": 0.79, "charge": -0.96, "hydrogen_bonds_accepted": 0}, {"atoms": "Si2–O4", "group": "OH", "length_ang": 1.62, "bond_order": 0.78, "charge": -0.95, "hydrogen_bonds_accepted": 0}, {"atoms": "Si2–F7", "group": "F", "length_ang": 1.615, "bond_order": 0.61, "charge": -0.6, "hydrogen_bonds_accepted": 0}]}], "barrier": {"at_25_C_kJ_per_mol": {"ωB97M-V": 54.3, "PBE0-D3(BJ)": 54.3, "r²SCAN-D4": 41.3, "LC-ωPBE-D3(BJ)": 61.2, "CCSD(T)": 66.5, "ωB97M-V in C-PCM": 50.2}, "range_over_the_methods_kJ_per_mol": 25.2, "that_range_as_percent_of_ωB97M-V's_barrier": 46, "by_ωB97M-V_it_runs": "from the separate reactants to saddle 1", "its_parts_by_ωB97M-V_kJ_per_mol": {"energy_in_a_vacuum": -83.3, "the_continuum": 58.9, "zero_point_energy": 13.1, "thermal_enthalpy": -9.3, "minus_T_times_entropy": 74.9}, "the_same_rise_by_the_structures'_B3LYP-D4_kJ_per_mol": 58.6}, "rates": [{"celsius": 25, "barrier_by_ωB97M-V_kJ_per_mol": 54.3, "log10_of_the_rate_per_second_with_1_mol_per_L_of_etchant": {"ωB97M-V": 3.3, "PBE0-D3(BJ)": 3.3, "r²SCAN-D4": 5.6, "LC-ωPBE-D3(BJ)": 2.1, "CCSD(T)": 1.1, "ωB97M-V in C-PCM": 4.0}, "log10_of_the_dilute_rate_constant_from_the_separate_reactants_by_ωB97M-V_L_per_mol_s": 3.3}, {"celsius": 80, "barrier_by_ωB97M-V_kJ_per_mol": 67.3, "log10_of_the_rate_per_second_with_1_mol_per_L_of_etchant": {"ωB97M-V": 2.9, "PBE0-D3(BJ)": 2.9, "r²SCAN-D4": 4.9, "LC-ωPBE-D3(BJ)": 1.9, "CCSD(T)": 1.1, "ωB97M-V in C-PCM": 3.5}}], "net_reaction": {"about": "That bond's reaction with the neutral reagent, between separate molecules in the continuum with no explicit water, each at 1 mol/L but for water, which is pure. Against eight measured equilibria, ωB97M-V's net reactions are 28 kJ/mol (109%) too favourable for the four in which HF replaces a borate's OH, and 6 (47%) off on average for the rest. Against the NBS tables (Wagman et al., J. Phys. Chem. Ref. Data 11, Suppl. 2, 1982), ωB97M-V in SMD hydrates a lone HF 14 kJ/mol (43%) too weakly, and a water 4 kJ/mol (16%) too strongly, which by itself makes the side with HF too high.", "smiles": "F + O[Si](O)(O)O[SiH3] >> O[SiH3] + O[Si](O)(O)F", "free_energy_at_25_C_kJ_per_mol": {"ωB97M-V": -29.5, "PBE0-D3(BJ)": -27.8, "r²SCAN-D4": -32.4, "CCSD(T)": -28.0}}, "other_saddles_or_held_points": {"about": "These are the structures' own B3LYP-D4 energies, with no thermal terms, above the reactants' complex. None is on the paths above.", "list": [{"between": ["the products' complex", "an adduct"], "is_a_saddle": true, "energy_kJ_per_mol": 42.9, "changing_bonds_ang": ["Si–O 2.22"]}, {"between": ["intermediate 1", "an adduct"], "is_a_saddle": true, "energy_kJ_per_mol": 49.8, "changing_bonds_ang": ["O–H 1.26", "F–H 1.27", "O–H 1.10", "O–H 1.16"]}, {"between": ["the reactants' complex", "an adduct"], "is_a_saddle": true, "energy_kJ_per_mol": 63.5, "changing_bonds_ang": ["Si–F 2.31", "O–H 1.40", "F–H 1.02"]}]}, "starts_in_the_search": 9148, "series": ["Si–OSiH₃, with OH or F on the centre, in which what changes is the number of F groups on the centre", "Si–OSiH₃, with OH or OSiH₃ on the centre, in which what changes is the number of OSiH₃ groups on the centre", "Si(OH)₂–OSiH₃, with OH or O⁻ on the centre, in which what changes is the number of O⁻ groups on the centre", "Si(OH)₃ bound to another Si through O, in which what changes is the group that leaves", "Si–OSiH₃, with OH or CH₃ on the centre, in which what changes is the number of CH₃ groups on the centre", "Si–OSiH₃, with OH or H on the centre, in which what changes is the number of H groups on the centre", "Si–OSiH₃, with OH or NH₂ on the centre, in which what changes is the number of NH₂ groups on the centre", "Si(OH)₃ bound to SiH₃ through a bridge, in which what changes is the bridge", "Si(OH)₃–OSiH₃ with each etchant"], "structures_ang": {"the separate cluster": ["O -1.291 1.929 0.038", "Si -0.788 0.436 0.470", "O 0.247 0.451 1.739", "O -2.203 -0.311 0.795", "O 0.019 -0.307 -0.720", "Si 1.414 -0.958 -1.309", "H -0.630 2.605 -0.171", "H -0.037 0.858 2.571", "H -2.192 -1.245 1.052", "H 2.207 0.100 -1.977", "H 2.203 -1.549 -0.201", "H 1.050 -2.008 -2.287"], "the reactants' complex": ["O 0.779 -0.620 -0.544", "Si 0.850 0.304 0.817", "O -0.581 0.256 1.599", "O 1.319 1.812 0.420", "O 2.004 -0.257 1.819", "Si 2.575 -1.532 2.686", "F -2.629 0.057 0.046", "F -0.597 3.337 -0.427", "O 0.096 0.603 -2.917", "O -1.424 -2.106 -0.798", "O -1.898 1.761 -1.608", "H 0.033 -1.281 -0.607", "H -1.414 0.204 1.045", "H 0.613 2.434 0.086", "H 1.669 -1.816 3.825", "H 3.918 -1.174 3.195", "H 2.670 -2.735 1.823", "H -1.302 2.535 -1.036", "H -0.134 -0.098 -3.546", "H 0.457 0.134 -2.126", "H -2.000 -1.358 -0.483", "H -1.545 -2.815 -0.149", "H -2.235 1.059 -0.936", "H -1.222 1.294 -2.186"], "saddle 1": ["O 0.055 -2.468 -0.338", "Si -0.166 -1.335 0.849", "O -1.417 -1.513 1.919", "O 0.355 0.203 0.539", "O 1.081 -1.844 1.842", "Si 2.349 -1.143 2.599", "F -1.837 -0.808 -0.458", "F -1.944 2.529 -2.289", "O -1.333 2.313 0.316", "O 1.474 0.403 -1.977", "O -1.163 0.334 -2.583", "H -0.623 -2.401 -1.028", "H -2.265 -1.297 1.503", "H -0.315 0.922 0.403", "H 1.913 -0.031 3.484", "H 3.337 -0.609 1.627", "H 3.014 -2.177 3.431", "H -1.566 1.466 -2.464", "H -1.574 2.492 -0.624", "H -0.858 3.105 0.611", "H 1.229 0.369 -1.022", "H 1.893 1.268 -2.102", "H -1.466 -0.154 -1.738", "H -0.172 0.376 -2.498"], "intermediate 1": ["O 0.946 1.088 -0.804", "Si 0.488 1.288 0.824", "O 1.614 1.156 2.064", "O -1.120 1.715 1.139", "O 0.088 -0.377 0.916", "Si 0.486 -1.671 1.810", "F 0.881 2.998 0.673", "F -0.310 -2.359 -2.451", "O -1.074 -0.101 -2.221", "O 2.219 -1.290 -1.622", "O -2.960 0.318 -0.316", "H 1.263 1.903 -1.222", "H 2.058 1.990 2.273", "H -1.276 2.671 1.111", "H 0.095 -1.511 3.238", "H -0.240 -2.852 1.271", "H 1.941 -1.976 1.771", "H -0.677 -1.393 -2.345", "H -1.830 -0.021 -1.580", "H -0.324 0.364 -1.768", "H 1.445 -1.804 -1.916", "H 1.825 -0.452 -1.296", "H -2.342 0.805 0.287", "H -3.198 -0.489 0.166"], "saddle 2": ["O 0.243 1.490 0.091", "Si 1.590 0.576 0.247", "O 2.116 0.227 1.769", "O 2.005 -0.437 -0.980", "O 0.211 -1.123 0.794", "Si 0.098 -1.777 2.318", "F -1.722 -1.432 -0.684", "F 2.672 1.759 -0.144", "O -2.320 0.809 0.489", "O -0.395 2.239 -2.509", "O -1.089 -0.466 -3.087", "H -0.666 1.170 0.342", "H 2.845 0.775 2.098", "H 1.560 -1.297 -0.970", "H 1.350 -2.480 2.673", "H -0.209 -0.744 3.333", "H -1.017 -2.758 2.289", "H -0.587 -1.286 0.151", "H -2.578 0.613 1.402", "H -2.243 -0.078 0.043", "H -0.116 2.067 -1.580", "H 0.417 2.508 -2.965", "H -1.321 -0.825 -2.196", "H -0.845 0.470 -2.924"], "the products' complex": ["O 1.458 1.994 -0.727", "Si 0.072 2.407 0.015", "O -1.252 2.151 -0.883", "O -0.050 1.771 1.500", "O 1.920 -0.599 -0.343", "Si 2.280 -1.151 1.172", "F 0.182 4.007 0.210", "F 0.061 -1.665 -1.607", "O -1.872 -0.081 1.968", "O -1.610 -2.203 0.307", "O -1.195 0.283 -2.739", "H 1.718 1.038 -0.629", "H -1.225 1.458 -1.610", "H -0.751 1.075 1.671", "H 3.114 -0.113 1.823", "H 3.045 -2.423 1.105", "H 1.053 -1.385 1.973", "H -0.686 0.556 -3.517", "H -2.767 0.259 1.819", "H -1.780 -0.855 1.350", "H -0.961 -2.026 -0.430", "H -1.241 -2.954 0.796", "H 1.176 -1.058 -0.875", "H -0.690 -0.486 -2.345"]}, "run_times": ["search by a learned potential (OrbMol-v2) plus a model of solvation (24 atoms): 1,176 s on 32 vCPUs (AMD EPYC).", "convergence of saddles, with the descents to their ends, by B3LYP-D4 in C-PCM water, in PySCF, 6 runs (24 atoms): 475 to 2,539 s each on 8 vCPUs (AMD EPYC, Intel Xeon).", "relaxation of the lowest candidates by B3LYP-D4 in C-PCM water, in PySCF, 4 runs (24 atoms): 73 to 602 s each on 8 vCPUs (AMD EPYC, Intel Xeon).", "vibrations by B3LYP-D4 in C-PCM water, in PySCF, 5 runs (24 atoms): 493 to 824 s each on 16 vCPUs (AMD EPYC).", "def2-TZVPD single points in PySCF, in four functionals in SMD water, and in ωB97M-V also in C-PCM and a vacuum, 16 runs (2 to 24 atoms): 11 to 892 s each on 4 vCPUs (AMD EPYC, Intel Xeon).", "search by a learned potential (OrbMol-v2) plus a model of solvation, 3 runs (12 atoms): 74 to 333 s each on 16 vCPUs (AMD EPYC).", "relaxation of the lowest candidates by B3LYP-D4 in C-PCM water, in PySCF, 8 runs (2 to 12 atoms): 12 to 195 s each on 4 vCPUs (AMD EPYC, Intel Xeon).", "vibrations by B3LYP-D4 in C-PCM water, in PySCF, 7 runs (2 to 12 atoms): 7 to 189 s each on 4 vCPUs (AMD EPYC, Intel Xeon).", "search by a learned potential (OrbMol-v2) plus a model of solvation, 3 runs (2 to 8 atoms): 11 to 142 s each on 4 vCPUs (AMD EPYC)."]}